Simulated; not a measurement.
{"formula": "LaYAg2As4", "space_group": "P4mm", "property": "electric field gradients and quadrupole couplings", "method": {"name": "r²SCAN", "program": "dft", "known_error": "In our tests on 74 crystals, 83 quadrupole couplings of various elements lay typically 10% from the measured ones, and within 25% four times in five, though small ones can be far off."}, "notes": ["The gradients are for atoms at rest. Vzz is the tensor's principal value of largest size. A coupling is the size of eQVzz/h, for the isotope's tabulated quadrupole moment Q (Stone, IAEA, INDC(NDS)-0833, 2021). A site's number counts its element's sites in the structure's order."], "caution": "Some of these results are doubtful; see the notes after them.", "structure": {"cell": {"a": 4.019, "c": 10.688}, "sites": [["La", "1a", 0, 0, 0], ["Y", "1b", 0.5, 0.5, 0.454], ["Ag", "2c", 0.5, 0, 0.7196], ["As", "1a", 0, 0, 0.5419], ["As", "1b", 0.5, 0.5, 0.8958], ["As", "2c", 0.5, 0, 0.2354]], "relaxed_in": "r²SCAN", "starting_structure": "a calculated one from the Open Quantum Materials Database"}, "values": {"sites": {"La": {"Vzz_1e21_V_per_m2": 4.05, "asymmetry": 0.0, "isotope": "139La", "quadrupole_coupling_size_MHz": 20.2, "highest_NQR_line_MHz": 4.33}, "Y": {"Vzz_1e21_V_per_m2": 2.47, "asymmetry": 0.0}, "Ag": {"Vzz_1e21_V_per_m2": -0.54, "asymmetry": 0.48}, "As1": {"Vzz_1e21_V_per_m2": 9.97, "asymmetry": 0.0, "Vzz_axis": "along c", "isotope": "75As", "quadrupole_coupling_size_MHz": 75.0, "highest_NQR_line_MHz": 37.5}, "As2": {"Vzz_1e21_V_per_m2": 10.9, "asymmetry": 0.0, "Vzz_axis": "along c", "isotope": "75As", "quadrupole_coupling_size_MHz": 81.8, "highest_NQR_line_MHz": 40.9}, "As3": {"Vzz_1e21_V_per_m2": -32.8, "asymmetry": 0.02, "Vzz_axis": "along c", "isotope": "75As", "quadrupole_coupling_size_MHz": 247, "highest_NQR_line_MHz": 123}}}, "ground_state": {"method": "r²SCAN", "program": "dft", "energy_above_hull_meV_per_atom": 44, "magnetic_order": "none"}, "notes_on_the_results": {"notes": ["By Löwdin's projections, As1's p orbital along the axis of Vzz holds 1.31 electrons, and the two across it 1.38 each on average; As2's p orbital along the axis of Vzz holds 1.31 electrons, and the two across it 1.35 each on average; As3's p orbital along the axis of Vzz holds 1.45 electrons, and the two across it 1.00 each on average. These counts move charge from anions to cations, so they compare only between sites with like neighbours, and to about 0.03 electron. In our tests such counts followed large changes of a gradient, but not always those of about 10%.", "At La, Y and Ag, a coarser mesh of k-points may change the gradient by up to a quarter, or by 0.04 × 10²¹ V/m² where it is small."]}, "run_times": {"this_property": ["r²SCAN single point with electric field gradients (8 atoms, 2,250 k-points): 20 s on 16 vCPUs (AMD EPYC).", "r²SCAN single point with electric field gradients (8 atoms, 1,024 k-points): 37 s on 4 vCPUs (AMD EPYC).", "r²SCAN single point (8 atoms, 486 k-points): 35 s on 4 vCPUs (AMD EPYC).", "Together these used 10 vCPU-minutes."]}}